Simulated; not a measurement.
{"formula": "La5Sn3As", "space_group": "P6_3/mcm", "property": "relaxed structure and formation energy", "method": {"name": "r²SCAN", "program": "dft", "known_error": "On alloys and other crystals with few anions or none in our tests, it missed measured formation enthalpies by 0.05 eV per atom and volumes by 1.5% on average. Its competing phases and elements may have used any of our builds. Put on one zero, their energies agreed within 0.13 meV per atom in nine of ten, but about one magnetic run in fifty ended in another state."}, "notes": ["A learned potential took the relaxation's first steps, and DFT finished it. No distortion of lower symmetry was looked for, except any that an order of spins or orbitals brings, so the crystal may be unstable against one.", "The values with spin–orbit coupling rest on a further run, with no atom moved. All the others leave it out.", "The hull is built from a list of measured and predicted phases of these elements, in the same method. Most of those were relaxed by a learned potential and then loosely by DFT, which in a few left the potential's cell as it was.", "A label such as La1 counts that element's sites, in the structure's order.", "Our list of phases has no other structure of this formula, so none was compared.", "r²SCAN puts grey tin, the reference for Sn, about 0.1 eV per atom too far below white tin, the metal (against the real difference in Mehl et al., arXiv:2010.07168). So a metal's formation energy can be about 0.1 eV too high for each Sn atom, as our fit to measured intermetallics also finds, with a wide scatter. That changes its energy above the hull only where elemental Sn is a competing phase."], "caution": "Some of these results are doubtful; see the notes after them.", "structure": {"cell": {"a": 9.617, "c": 7.372}, "sites": [["La", "4d", "1/3", "2/3", 0], ["La", "6g", 0.2432, 0, 0.25], ["Sn", "6g", 0.5988, 0, 0.25], ["As", "2b", 0, 0, 0]], "relaxed_in": "r²SCAN", "before_relaxation": {"source": "a guess, made by putting other elements into another crystal's structure, and relaxing or resizing it with learned potentials", "space_group": "P6_3/mcm", "cell": {"a": 9.603, "c": 7.285}, "sites": [["La", "4d", "1/3", "2/3", 0], ["La", "6g", 0.2456, 0, 0.25], ["Sn", "6g", 0.5973, 0, 0.25], ["As", "2b", 0, 0, 0]]}}, "values": {"formation_energy_eV_per_atom": -1.104, "energy_above_hull_meV_per_atom": 28, "cohesive_energy_eV_per_atom": 4.69, "band_gap_eV": 0.0, "states_at_fermi_level_per_eV_per_atom": 0.13, "unenhanced_sommerfeld_coefficient_mJ_per_K2_per_mol_of_atoms": 0.3, "density_g_per_cm3": 6.33, "volume_Å3_per_atom": 32.81, "magnetic_order": "none", "formation_energy_with_spin_orbit_eV_per_atom": -1.108, "band_gap_with_spin_orbit_eV": 0.0, "states_at_fermi_level_with_spin_orbit_per_eV_per_atom": 0.13, "dimensions_of_bonding": 3, "is_polar": false, "nearest_neighbours_Å": {"La–As": 2.98, "La–Sn": 3.37}, "neighbours": {"La1": "6 Sn at 3.47 Å and 8 La (2 at 3.69 and 6 at 4.15 Å)", "La2": "2 As at 2.98 Å (76° apart), 5 Sn (2 at 3.37, 1 at 3.42 and 2 at 3.99 Å) and 6 La (2 at 4.05 and 4 at 4.15 Å)", "Sn": "9 La (7 at 3.37 to 3.47 and 2 at 3.99 Å)", "As": "6 La at 2.98 Å [AsLa₆ octahedron, angles 86 to 94°]"}, "lowest_mixture_of_other_formulas": [{"formula": "La4Sn3", "space_group": "I-43d", "share_of_atoms": 0.778, "formation_energy_eV_per_atom": -0.931, "structure_is_by_analogy": true}, {"formula": "LaAs", "space_group": "Fm-3m", "share_of_atoms": 0.222, "formation_energy_eV_per_atom": -1.838, "structure_is_from": "the Materials Project"}], "energy_above_that_mixture_meV_per_atom": 28}, "notes_on_the_results": {"notes": ["The states at the Fermi level are averaged over about 0.1 eV. Its bands overlap so little that this average may be what gives it most of them, so they and the Sommerfeld coefficient are only rough.", "The formation energy is relative to double hcp La, grey Sn and black As (not its usual form).", "The relaxed crystal is itself among the listed phases, one built by analogy with a form of La₅Pb₃As.", "No lower state came from starting with parallel spins.", "It has no gap, as the valence and conduction bands overlap, by at least 0.07 eV.", "With spin–orbit coupling it has no gap, as the valence and conduction bands overlap by at least 0.02 eV. Without it there is none, as they overlap by at least 0.07 eV. The two overlaps come from different k-points, so a change in them needn't all be the coupling's.", "Its bands, in r²SCAN, touch or overlap only slightly, and that functional can close a real gap."]}, "run_times": {"relaxation_and_ground_state": ["The learned potential PET-MAD, first guess at the structure, which DFT may not use (18 atoms): 9 s on 4 vCPUs (Intel Xeon).", "r²SCAN single point, 2 runs (18 atoms): 20 s (80 k-points, light settings) and 50 s (36 k-points, spin-polarised) on 4 vCPUs (AMD EPYC).", "r²SCAN single point, 3 runs (18 atoms): from 7 s to 13 s (both of those: 80 k-points, spin-polarised, light settings) on 16 vCPUs (AMD EPYC), summing to 30 s.", "r²SCAN relaxation (18 atoms, 80 k-points, 5 steps): 16 s on 16 vCPUs (AMD EPYC).", "r²SCAN single point with band energies, 4 runs (18 atoms, 96 k-points): from 12 s (bands at 18 k-points) to 36 s (bands at 150 k-points) on 16 vCPUs (AMD EPYC), summing to 91 s.", "r²SCAN single point with density of states (18 atoms, 36 k-points, 288-point k-mesh for the density of states): 20 s on 16 vCPUs (AMD EPYC).", "r²SCAN+SOC single point with density of states (18 atoms, 36 k-points, 288-point k-mesh for the density of states): 6.0 min on 16 vCPUs (AMD EPYC).", "r²SCAN+SOC single point with band energies (18 atoms, 36 k-points, bands at 9 k-points): 27 s on 16 vCPUs (AMD EPYC).", "Together these used 2.5 vCPU-hours."]}}